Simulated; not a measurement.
{"formula": "C7H7LaN2O8", "space_group": "P-1", "property": "surface energy and band edges", "of": {"face": "(0 1 -1)", "termination": "O, with H (out of HN) at 0.73 Å, CH at 0.86 Å, O (out of HO) at 1.07 Å, half a plane of C at 1.54 Å, CO at 1.70 Å, H (out of HO) at 1.98 Å, N (out of HN) at 2.37 Å, N at 2.73 Å and C at 3.34 Å beneath it as cut"}, "method": {"name": "r²SCAN+rVV10 on a slab, with HSE06 for the band edges that are marked so", "program": "dft", "known_error": "In our tests on ten faces, ionisation energies were on average 0.4 eV off in HSE06 and 0.8 in r²SCAN, and up to 1.1 and 1.7 too low (MgO), and seven faces' affinities 0.3 and 0.4 eV off on average, and up to 0.9 and 1.2; the surface energy is untested."}, "notes": ["The band edges are the crystal's own, and leave out the face's states in the gap.", "Layers, chains or molecules can stay where the learned potential left them, with forces under the limit, so the outer atoms' moves are unsure.", "The cut isn't flat, but goes round some atoms.", "The cut breaks 5.7 La–O (2.62 to 2.85 Å) bonds per nm², besides 5.7 H···O (1.79 to 1.83 Å) hydrogen bonds, for the two new faces together.", "The slab is bare and stoichiometric. A learned potential (PET-OMat) chose its cut and starting positions, from which r²SCAN+rVV10 relaxed it, with its middle held. A reconstruction may have been missed.", "The remaining notes are on the crystal's structure and ground state.", "The gap in r²SCAN+rVV10 is typically 20 to 30% too narrow, by our tests."], "structure": {"cell": {"a": 7.861, "b": 8.631, "c": 8.721, "alpha": 115.24, "beta": 99.72, "gamma": 97.32}, "sites": [["La", "2i", 0.1624, 0.4206, 0.1781], ["C", "2i", 0.0716, 0.9938, 0.07], ["C", "2i", 0.1127, 0.3463, 0.7526], ["C", "2i", 0.2298, 0.2216, 0.7465], ["C", "2i", 0.2436, 0.09, 0.5899], ["C", "2i", 0.4194, 0.1288, 0.8985], ["C", "2i", 0.4324, -0.0043, 0.7414], ["C", "2i", 0.4412, 0.5263, 0.5659], ["O", "2i", 0.0119, 0.3264, 0.6159], ["O", "2i", 0.0547, 0.8492, 0.0749], ["O", "2i", 0.078, 0.7057, 0.7104], ["O", "2i", 0.1172, 0.4672, 0.9031], ["O", "2i", 0.1921, 0.1275, 0.1672], ["O", "2i", 0.2851, 0.529, 0.5049], ["O", "2i", 0.2968, 0.7315, 0.2505], ["O", "2i", 0.4913, 0.4375, 0.2794], ["N", "2i", 0.3155, 0.2388, 0.9009], ["N", "2i", 0.3431, 0.9755, 0.588], ["H", "2i", 0.0229, 0.7182, 0.6084], ["H", "2i", 0.1614, 0.6338, 0.6626], ["H", "2i", 0.1728, 0.076, 0.4648], ["H", "2i", 0.2243, 0.7801, 0.187], ["H", "2i", 0.3213, 0.817, 0.3769], ["H", "2i", 0.4938, 0.1483, 0.0242], ["H", "2i", 0.4816, 0.0936, 0.2596]], "relaxed_in": "r²SCAN+rVV10", "starting_structure": "a measured one from the Crystallography Open Database", "slab": {"atoms": 150, "thickness_A": 22.0, "surface_cell": {"a": 7.86, "b": 9.29, "gamma": 73.9}}}, "values": {"surface_energy_J_per_m2": 0.46, "ionisation_energy_eV": 7.73, "electron_affinity_eV": 4.58, "ionisation_energy_hse06_eV": 8.6, "electron_affinity_hse06_eV": 4.18, "gap_at_face_eV": 2.21, "filled_surface_states_above_valence_top_eV": 0.94, "tensile_surface_stress_averaged_over_directions_N_per_m": -0.1, "outer_atoms_move_out_from_slab_middle_A": {"O": 0.04}}, "ground_state": {"method": "r²SCAN+rVV10", "program": "dft", "energy_above_hull_meV_per_atom": 149, "magnetic_order": "none"}, "run_times": {"this_property": ["The learned potential PET-OMat, first guess at the structure, which DFT may not use (50 atoms): 28 s on 4 vCPUs (AMD EPYC).", "The learned potential PET-OMat, screening and relaxations of candidate slabs, 4 runs: from 4.5 min (at most 128 atoms, 1 face) to 16 min (at most 200 atoms, 7 faces) on 16 vCPUs, summing to 34 min.", "r²SCAN+rVV10 relaxation in a fixed cell, 6 runs (cell with vacuum): from 88 s (100 atoms, 4 k-points, 12 steps) to 5.5 min (250 atoms, 4 k-points, 9 steps) on 16 vCPUs (Intel Xeon), summing to 19 min.", "r²SCAN+rVV10 single point, 11 runs: from 9 s (50 atoms, 36 k-points) to 1.9 min (250 atoms, 4 k-points, cell with vacuum) on 16 vCPUs (Intel Xeon), summing to 7.5 min.", "r²SCAN+rVV10 single point with band energies, 5 runs: from 9 s (50 atoms, 18 k-points, bands at 1 k-point) to 3.4 min (250 atoms, 4 k-points, bands at 14 k-points, cell with vacuum) on 16 vCPUs (Intel Xeon), summing to 7.5 min.", "HSE06 single point with band energies (50 atoms, 18 k-points, bands at 3 k-points): 20 s on 32 vCPUs (AMD EPYC).", "HSE06 single point, 2 runs (cell with vacuum): 2.7 min (100 atoms, 4 k-points) and 2.9 min (150 atoms, 2 k-points) on 16 vCPUs (Intel Xeon).", "Together these used 20 vCPU-hours.", "These runs were for 3 cuts of its faces together."]}}